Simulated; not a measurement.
{"formula": "In(SeO4)F", "space_group": "C2/m", "property": "lattice thermal conductivity", "of": {"temperature_K": 300}, "method": {"name": "harmonic phonons by finite displacements in r²SCAN", "program": "Our DFT code for the forces and phonopy 4.13 for the interpolation, with our own scripts for the force constants and sums", "known_error": "In our tests of r²SCAN, 11 of 136 crystals with a measured structure had an imaginary mode, and in 7 crystals whose lowest mode was at 20i to 73i cm⁻¹, VASP's lay within 9 cm⁻¹ of it."}, "notes": ["The remaining notes are on the crystal's structure and ground state.", "The gap in r²SCAN is typically 20 to 30% too narrow, by our tests."], "caution": "Some of these results are doubtful; see the notes after them.", "structure": {"cell": {"a": 8.414, "b": 6.833, "c": 8.265, "beta": 117.86}, "sites": [["In", "4i", 0.0435, 0, 0.2182], ["Se", "4i", 0.3393, 0, 0.6801], ["O", "4i", 0.1443, 0, 0.6779], ["O", "4i", 0.2962, 0, 0.463], ["O", "8j", 0.0366, 0.3115, 0.2135], ["F", "4i", 0.169, 0, 0.0505]], "relaxed_in": "r²SCAN", "starting_structure": "a calculated one from the Alexandria database"}, "values": {"conductivity_W_per_m_K": null}, "ground_state": {"method": "r²SCAN", "program": "our DFT code", "energy_above_hull_meV_per_atom": 32, "magnetic_order": "none"}, "notes_on_the_results": {"notes": ["No conductivity was calculated, since the Boltzmann equation needs every phonon to be real.", "There are imaginary modes at 4 of the 6 wavevectors that were calculated. The lowest calculated mode is 88i cm⁻¹ at Γ. It has 93% of its kinetic energy on O. O moves furthest. So the crystal would distort at 0 K, unless zero-point motion prevents it. Heat can make such a structure stable, which harmonic phonons can't show."]}, "run_times": {"this_property": ["Our DFT code, r²SCAN single point, 27 runs (14 atoms, 96 k-points): 15 to 23 s each on 4 vCPUs (AMD EPYC), summing to 9.2 min.", "Our DFT code, r²SCAN single point, 81 runs (28 atoms, 48 k-points): 8 to 20 s each on 16 vCPUs, summing to 18 min.", "Our DFT code, r²SCAN DFPT permittivity and Born charges with their ground state (14 atoms, 50 k-points, further k-points of its own for the field's response): 11 s on 16 vCPUs (AMD EPYC).", "phonopy, phonon spectrum and thermal properties from given force constants (14 atoms): 8 s on 4 vCPUs (AMD EPYC).", "phonopy, phonon density of states from given force constants (14 atoms): 4 s on 4 vCPUs (AMD EPYC).", "Together these used 5.5 vCPU-hours."]}}